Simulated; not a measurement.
{"formula": "Mg2PdSi2", "space_group": "P4/mbm", "property": "relaxed structure and formation energy", "method": {"name": "r²SCAN", "program": "dft", "known_error": "On alloys and other crystals with few anions or none in our tests, it missed measured formation enthalpies by 0.05 eV per atom and volumes by 1.5% on average. Its competing phases and elements may have used any of our builds. Put on one zero, their energies agreed within 0.13 meV per atom in nine of ten, but about one magnetic run in fifty ended in another state."}, "notes": ["A learned potential took the relaxation's first steps, and DFT finished it. No distortion of lower symmetry was looked for, except any that an order of spins or orbitals brings, so the crystal may be unstable against one.", "The hull is built from a list of measured and predicted phases of these elements, in the same method. Most of those were relaxed by a learned potential and then loosely by DFT, which in a few left the potential's cell as it was.", "In our tests the cohesive energies of 22 transition metals missed by 0.4 eV per atom on average, and a compound carries its elements' errors in proportion.", "The states at the Fermi level are averaged over about 0.1 eV.", "The formation energy is relative to hcp Mg, fcc Pd (ferromagnetic in r²SCAN, unlike the real metal; the moments lower that metal by about 10 meV per Pd atom) and diamond Si."], "values": {"formation_energy_eV_per_atom": -0.357, "energy_above_hull_meV_per_atom": 43, "cohesive_energy_eV_per_atom": 3.73, "band_gap_eV": 0.0, "states_at_fermi_level_per_eV_per_atom": 0.3, "unenhanced_sommerfeld_coefficient_mJ_per_K2_per_mol_of_atoms": 0.7, "density_g_per_cm3": 4.19, "volume_Å3_per_atom": 16.73, "magnetic_order": "none", "dimensions_of_bonding": 3, "is_polar": false, "nearest_neighbours_Å": {"Si–Si": 2.39, "Pd–Si": 2.45, "Mg–Si": 2.71}, "neighbours": {"Mg": "6 Si (2 at 2.71 and 4 at 2.88 Å), 5 Mg (1 at 3.11 and 4 at 3.29 Å) and 4 Pd at 3.14 Å", "Pd": "4 Si at 2.45 Å and 8 Mg at 3.14 Å", "Si": "1 Si at 2.39 Å, 2 Pd at 2.45 Å and 6 Mg (2 at 2.71 and 4 at 2.88 Å)"}, "lowest_mixture_of_other_formulas": [{"formula": "Mg4Pd4Si3", "space_group": "C2/c", "share_of_atoms": 0.55, "formation_energy_eV_per_atom": -0.617, "structure_is_by_analogy": true}, {"formula": "Mg2Si", "space_group": "Fm-3m", "share_of_atoms": 0.3, "formation_energy_eV_per_atom": -0.204, "structure_is_from": "the Materials Project"}, {"formula": "Si", "share_of_atoms": 0.15}], "energy_above_that_mixture_meV_per_atom": 43}, "structure": {"cell": {"a": 6.299, "c": 4.217}, "sites": [["Mg", "4g", 0.1746, 0.6746, 0], ["Pd", "2b", 0, 0, 0.5], ["Si", "4h", 0.3659, 0.8659, 0.5]], "relaxed_in": "r²SCAN", "before_relaxation": {"source": "a calculated one from the Alexandria database", "space_group": "P4/mbm", "cell": {"a": 6.351, "c": 4.218}, "sites": [["Mg", "4g", 0.1746, 0.6746, 0], ["Pd", "2b", 0, 0, 0.5], ["Si", "4h", 0.3664, 0.8664, 0.5]]}}, "notes_on_the_results": {"notes": ["Another structure of this formula, one from OQMD in space group C2/m, lies 22 meV per atom below the crystal. That structure has a formation energy of −0.380 eV per atom and 17.1 Å³ per atom, and is listed with 10 atoms in its primitive cell. On its own mesh of k-points, that structure's gap is zero in r²SCAN.", "No lower state came from starting with parallel or opposed spins.", "Its electrons could fill whole bands, but these overlap the next by at least 1.93 eV."]}, "run_times": {"relaxation_and_ground_state": ["The learned potential PET-MAD, first guess at the structure, which DFT may not use (10 atoms): 13 s on 4 vCPUs (AMD EPYC).", "r²SCAN single point, 9 runs: from 5 s (10 atoms, 180 k-points, light settings) to 16 s (20 atoms, 96 k-points, spin-polarised, light settings) on 4 vCPUs, summing to 1.7 min.", "r²SCAN single point, 2 runs (20 atoms, spin-polarised, light settings): 9 s (90 k-points) and 16 s (96 k-points) on 16 vCPUs (Intel Xeon).", "r²SCAN relaxation (10 atoms, 216 k-points, 5 steps): 31 s on 4 vCPUs (Intel Xeon).", "r²SCAN single point with band energies (10 atoms, 300 k-points, bands at 153 k-points): 7 s on 16 vCPUs (AMD EPYC).", "Together these used 18 vCPU-minutes."]}}